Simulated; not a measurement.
{"formula": "C19H18N2", "space_group": "P-1", "property": "orbital make-up of the electronic states", "method": {"name": "r²SCAN+rVV10, with Löwdin's projections of the states", "program": "our DFT code", "known_error": "In our tests on 61 crystals, our DFT code and VASP agreed within 0.05 eV on a centre and 1 point on a share nine times in ten, but another choice of orbitals often changes a share by 10 to 60% of itself, and typically moves a centre by 0.1 eV, or by 0.3 for an early metal's d and 0.7 for a metal's p."}, "notes": ["Our DFT code projects the states on free atoms' orbitals, made orthogonal by Löwdin's method, and our own script averages over energy, so counts and shares are approximate.", "A shell's centre is the mean energy of the middle 80% of its filled states, over all its element's atoms, and its marks are the means around their 10% and 90% points. Its count includes its share of the bonds, so a formally empty shell has one too.", "What a shell has below the lowest energy that is counted, as in the 2s bands of N, O and F, is left out, so its count can be short.", "Energies are from the valence-band top, and states are counted down to −12 eV. A shell may have gaps between its marks, so its centre is a mean and needn't be a level. Weight in a distant band can pull a mark far out, and the centre too.", "The shares of the highest filled and the lowest empty state are means over any states that are degenerate with them. Those within 0.3 eV can differ, since a flatter band nearby can outweigh that state.", "The rest of the states lies in shells that aren't named, such as most elements' outer s, or in no orbital, as between the atoms.", "The remaining notes are on the crystal's structure and ground state.", "In a crystal of molecules, the gap in r²SCAN+rVV10 was typically 35 to 45% narrower than by G₀W₀ in our tests."], "values": {"filled_shells": {"C 2p": {"electrons_per_atom": 2.8, "centre_eV": -4.77, "lower_mark_eV": -9.0, "upper_mark_eV": -1.1}, "H 1s": {"electrons_per_atom": 0.7, "centre_eV": -5.33, "lower_mark_eV": -9.3, "upper_mark_eV": -2.8}, "N 2p": {"electrons_per_atom": 3.5, "centre_eV": -3.51, "lower_mark_eV": -8.6, "upper_mark_eV": -0.7}}, "shares_within_0.3_eV_of_the_valence_band_top_percent": {"C 2p": 77, "N 2p": 16, "H 1s": 4, "the rest": 2}, "shares_within_0.3_eV_of_the_conduction_band_bottom_percent": {"C 2p": 63, "N 2p": 32, "H 1s": 2, "the rest": 3}, "shares_of_the_highest_filled_state_percent": {"C 2p": 73, "N 2p": 20, "H 1s": 4, "the rest": 3}, "shares_of_the_lowest_empty_state_percent": {"C 2p": 63, "N 2p": 32, "H 1s": 2, "the rest": 3}}, "structure": {"cell": {"a": 7.336, "b": 9.382, "c": 11.071, "alpha": 80.15, "beta": 75.38, "gamma": 76.55}, "sites": [["C", "2i", 0.0787, 0.163, 0.124], ["C", "2i", 0.0937, 0.7927, 0.9328], ["C", "2i", 0.1129, 0.6714, 0.024], ["C", "2i", 0.2286, 0.8699, 0.3731], ["C", "2i", 0.2293, 0.3091, 0.3614], ["C", "2i", 0.2394, 0.5986, 0.4327], ["C", "2i", 0.2434, 0.3292, 0.4893], ["C", "2i", 0.2489, 0.7323, 0.4641], ["C", "2i", 0.2419, 0.8738, 0.8939], ["C", "2i", 0.2524, 0.4691, 0.5186], ["C", "2i", 0.2507, 0.2127, 0.5827], ["C", "2i", 0.2699, 0.2326, 0.7021], ["C", "2i", 0.2756, 0.7383, 0.5852], ["C", "2i", 0.2764, 0.4774, 0.6411], ["C", "2i", 0.2758, 0.6285, 0.0742], ["C", "2i", 0.2731, 0.1107, 0.8037], ["C", "2i", 0.2893, 0.6145, 0.6712], ["C", "2i", 0.4043, 0.8315, 0.9462], ["C", "2i", 0.4222, 0.7087, 0.0356], ["H", "2i", -0.002, 0.6096, 0.0559], ["H", "2i", 0.0348, 0.1476, 0.2264], ["H", "2i", 0.0893, 0.9431, 0.402], ["H", "2i", 0.1049, 0.3841, 0.3331], ["H", "2i", 0.1664, 0.0573, 0.0962], ["H", "2i", 0.1673, 0.2469, 0.0958], ["H", "2i", 0.2202, 0.5938, 0.3397], ["H", "2i", 0.2161, 0.1966, 0.3586], ["H", "2i", 0.2379, 0.845, 0.2788], ["H", "2i", 0.2425, 0.1038, 0.5666], ["H", "2i", 0.2845, 0.8426, 0.6111], ["H", "2i", 0.2906, 0.5305, 0.1416], ["H", "2i", 0.3082, 0.6183, 0.7645], ["H", "2i", 0.3128, 0.1326, 0.8869], ["H", "2i", 0.3398, 0.9319, 0.3687], ["H", "2i", 0.3577, 0.3311, 0.2913], ["H", "2i", 0.451, 0.3256, 0.9248], ["H", "2i", 0.4811, 0.1066, 0.0879], ["N", "2i", 0.2276, 0.9895, 0.7968], ["N", "2i", 0.2864, 0.3596, 0.7309]], "relaxed_in": "r²SCAN+rVV10", "starting_structure": "a measured one from the Crystallography Open Database"}, "ground_state": {"method": "r²SCAN+rVV10", "program": "our DFT code", "energy_above_hull_meV_per_atom": 150, "magnetic_order": "none"}, "notes_on_the_results": {"notes": ["The remaining notes are on the crystal's structure and ground state.", "Its volume ends 8% smaller than in the measured structure from which it began. The calculation leaves out thermal and zero-point expansion."]}, "run_times": {"this_property": ["Our DFT code, r²SCAN+rVV10 single point with density of states (78 atoms, 36 k-points, 288-point k-mesh for the density of states): 5.4 min on 16 vCPUs (Intel Xeon)."]}}